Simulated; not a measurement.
{"title": "The residual resistivity of amorphous Pt2Al3", "composition, at.%": {"Pt": 40.0, "Al": 60.0}, "the perfect crystal": "Pt2Al3 (space group P-3m1), P-3m1 (164)", "series": ["The residual resistivity of amorphous Pt–Al", "The residual resistivity of Pt2Al3 (space group P-3m1) as it loses its order", "The residual resistivity of amorphous aluminides"], "method": "The Kubo–Greenwood formula, summed by our own script on the levels and velocities of plane-wave PAW DFT in VASP 6.6.1, in r²SCAN, PBEsol and LDA, all on structures that PBEsol relaxed at 400 eV on 2×2×2 k-points. Each method has one self-consistent run on each cell, on 8 other inequivalent k-points, at 400 eV, with a Gaussian smearing of 0.1 eV and the PBE PAW datasets Al and Pt. The runs have no spin, and no moments were tried. A periodic cell conducts perfectly by itself, so each one's conductivity, as a mean over directions, was summed with an added scattering rate η of 0.1 to 0.5 eV (a Lorentzian's half width), and fitted to 1/(ρ + aη) + cη. The result is the cells' mean ρ, and the extrapolation is our own. The atoms are at rest, so it leaves out phonons, as well as grain boundaries, surfaces, spin–orbit coupling and localisation beyond the cell.", "structures found by": "Three glasses of 140 atoms in a cube were quenched on the learned potential PET-MAD-XS, which has no spin, with every mass set to 40 u. Each random packing was held at 3200 K for 4 ps, cooled to 960 K at a fixed volume, in 20 ps, and then further at zero pressure. The learned potential PET-MAD relaxed its atoms, and PBEsol then relaxed those and its volume. That is a far faster quench than any real one, and a deposited film may be less dense, differently ordered, partly crystalline or of several phases.", "our tests": "We haven't tested the size of the glass's cell, or the speed of its quench.", "lab check": "This method missed its lab check on glasses. r²SCAN (or PBEsol, for one with moments) was off by a factor of 1.5 on average, where our limit for passing is 1.35, against the measured resistivities of 14 amorphous alloys of transition metals with Si, Al or N. It was too low for 12 of them, and sevenfold too low for the richest in Si. It also put two of Ti with Si in the wrong order, among three pairs that differ only in composition. All were of two elements, only one had N, and none had Cu, Ru, Rh, Ir, B, C, O or two transition metals.", "results": {"r²SCAN": {"the residual resistivity, in µΩ·cm": 158, "the same from each cell alone, µΩ·cm": [167, 133, 174], "the same from η of 0.2 to 0.6 eV, µΩ·cm": 163, "states at the Fermi level, per eV and atom": 0.28, "the perfect crystal's states there": 0.16, "energy over the perfect crystal, eV per atom": 0.243}, "PBEsol": {"the residual resistivity, in µΩ·cm": 150, "the same from each cell alone, µΩ·cm": [160, 126, 163], "the same from η of 0.2 to 0.6 eV, µΩ·cm": 154, "states at the Fermi level, per eV and atom": 0.3, "the perfect crystal's states there": 0.16, "energy over the perfect crystal, eV per atom": 0.207}, "LDA": {"the residual resistivity, in µΩ·cm": 149, "the same from each cell alone, µΩ·cm": [159, 126, 163], "the same from η of 0.2 to 0.6 eV, µΩ·cm": 153, "states at the Fermi level, per eV and atom": 0.3, "the perfect crystal's states there": 0.16, "energy over the perfect crystal, eV per atom": 0.212}}, "the methods' range, as % of their mean": 6, "each element's rough share of the states at the Fermi level within the atoms' spheres, in r²SCAN, %": {"Pt": 78, "Al": 22}, "the relaxed cells, in PBEsol": {"density, g/cm³": 9.98, "the perfect crystal's density, g/cm³": 9.86, "swelling over the perfect crystal with as many atoms, % by volume (unsure by 0.5 points or more)": -1.2, "shortest and typical distance from an atom of the first element to the nearest of the second, Å": {"Pt–Pt": [2.69, 2.86], "Pt–Al": [2.36, 2.48], "Al–Al": [2.58, 2.73]}}, "the first cell": {"vectors, Å": [[12.974, 0.0, 0.0], [0.0, 12.974, 0.0], [0.0, 0.0, 12.974]], "atoms, Å": [["Al", 8.56, 5.97, 12.73], ["Al", 3.45, 1.91, 3.75], ["Al", 8.81, 10.85, 7.42], ["Al", 6.46, 11.15, 8.68], ["Al", 3.49, 7.72, 7.9], ["Al", 5.92, 5.93, 11.84], ["Al", 4.46, 5.33, 8.96], ["Al", 9.31, 1.58, 6.99], ["Al", 8.75, 12.76, 10.77], ["Al", 8.56, 3.71, 3.66], ["Al", 4.58, 11.34, 6.34], ["Al", 2.61, 12.67, 5.27], ["Al", 12.53, 3.42, 3.49], ["Al", 8.98, 2.26, 12.24], ["Al", 6.33, 2.03, 12.89], ["Al", 0.04, 2.66, 0.66], ["Al", 2.62, 9.92, 4.89], ["Al", 3.94, 1.68, 6.6], ["Al", 2.31, 7.84, 0.09], ["Al", 10.59, 3.52, 1.27], ["Al", 3.27, 6.19, 11.33], ["Al", 4.94, 12.47, 0.09], ["Al", 10.59, 4.29, 5.66], ["Al", 10.51, 1.35, 4.44], ["Al", 5.39, 3.3, 10.34], ["Al", 6.64, 1.4, 6.49], ["Al", 5.16, 8.3, 0.11], ["Al", 9.92, 8.28, 7.59], ["Al", 9.83, 8.5, 3.2], ["Al", 12.81, 9.76, 3.54], ["Al", 1.1, 2.17, 11.13], ["Al", 12.85, 8.58, 5.95], ["Al", 5.46, 9.76, 4.29], ["Al", 0.23, 0.63, 4.17], ["Al", 3.96, 6.74, 4.07], ["Al", 9.63, 11.26, 1.83], ["Al", 10.71, 0.48, 12.95], ["Al", 10.67, 3.61, 8.26], ["Al", 3.66, 11.92, 10.48], ["Al", 8.25, 8.98, 5.29], ["Al", 9.79, 8.65, 12.39], ["Al", 0.85, 0.29, 7.37], ["Al", 2.84, 1.79, 9.18], ["Al", 5.53, 9.9, 10.86], ["Al", 9.38, 7.15, 9.99], ["Al", 1.79, 6.53, 6.08], ["Al", 8.38, 6.1, 4.97], ["Al", 10.69, 6.72, 1.27], ["Al", 11.96, 11.77, 10.71], ["Al", 7.46, 10.67, 12.57], ["Al", 6.1, 8.98, 7.08], ["Al", 12.06, 6.16, 7.25], ["Al", 12.6, 6.26, 4.3], ["Al", 0.46, 4.92, 11.84], ["Al", 2.74, 4.22, 5.04], ["Al", 5.79, 4.44, 5.0], ["Al", 6.9, 12.52, 2.69], ["Al", 1.56, 5.57, 9.13], ["Al", 9.0, 1.41, 2.08], ["Al", 1.42, 11.21, 12.09], ["Al", 11.99, 10.48, 8.06], ["Al", 6.21, 5.34, 1.92], ["Al", 11.32, 12.48, 6.35], ["Al", 3.41, 3.72, 0.18], ["Al", 6.13, 2.46, 2.79], ["Al", 9.91, 4.44, 10.81], ["Al", 12.55, 11.69, 1.39], ["Al", 5.46, 0.92, 8.98], ["Al", 1.83, 10.38, 7.9], ["Al", 2.1, 5.69, 2.17], ["Al", 9.06, 11.83, 4.54], ["Al", 2.83, 8.96, 10.48], ["Al", 9.7, 10.09, 9.97], ["Al", 7.8, 3.7, 8.78], ["Al", 0.14, 7.54, 1.83], ["Al", 12.63, 8.99, 12.25], ["Al", 0.35, 3.36, 8.17], ["Al", 11.92, 1.25, 9.34], ["Al", 7.64, 8.38, 1.24], ["Al", 3.47, 9.24, 2.32], ["Al", 6.77, 5.9, 7.23], ["Al", 1.83, 0.62, 1.43], ["Al", 3.93, 12.2, 2.7], ["Al", 11.88, 7.98, 9.62], ["Pt", 12.7, 5.12, 1.29], ["Pt", 4.24, 1.39, 11.34], ["Pt", 7.46, 4.01, 11.45], ["Pt", 0.16, 0.35, 12.54], ["Pt", 11.62, 1.24, 2.24], ["Pt", 8.42, 6.37, 2.35], ["Pt", 11.4, 11.81, 3.7], ["Pt", 2.7, 3.8, 7.71], ["Pt", 4.25, 4.24, 3.03], ["Pt", 3.28, 12.61, 8.01], ["Pt", 0.32, 4.42, 5.8], ["Pt", 5.53, 10.61, 1.64], ["Pt", 5.53, 3.38, 7.68], ["Pt", 9.44, 2.04, 9.71], ["Pt", 12.07, 5.15, 9.59], ["Pt", 1.58, 7.83, 3.87], ["Pt", 4.97, 7.56, 10.0], ["Pt", 1.23, 9.68, 1.29], ["Pt", 1.63, 2.02, 5.58], ["Pt", 10.51, 7.29, 5.34], ["Pt", 11.34, 9.35, 1.42], ["Pt", 5.22, 0.4, 4.58], ["Pt", 1.53, 11.74, 3.19], ["Pt", 11.05, 6.59, 11.76], ["Pt", 2.86, 3.86, 10.71], ["Pt", 11.57, 2.68, 11.57], ["Pt", 4.25, 9.98, 8.52], ["Pt", 1.79, 3.15, 2.28], ["Pt", 6.24, 7.37, 5.28], ["Pt", 6.28, 12.35, 10.96], ["Pt", 10.07, 11.1, 12.27], ["Pt", 0.49, 11.1, 5.9], ["Pt", 9.46, 5.71, 7.64], ["Pt", 4.18, 1.58, 1.31], ["Pt", 3.62, 10.22, 12.55], ["Pt", 0.49, 9.94, 10.02], ["Pt", 7.75, 8.89, 8.95], ["Pt", 4.14, 6.09, 0.74], ["Pt", 8.02, 1.27, 4.38], ["Pt", 1.21, 12.91, 9.94], ["Pt", 11.81, 2.01, 6.56], ["Pt", 10.65, 10.06, 5.86], ["Pt", 7.79, 10.1, 3.07], ["Pt", 7.36, 8.2, 11.73], ["Pt", 8.06, 0.04, 0.3], ["Pt", 4.18, 5.78, 6.44], ["Pt", 6.95, 11.26, 5.78], ["Pt", 10.64, 5.09, 3.31], ["Pt", 10.38, 12.29, 8.8], ["Pt", 8.02, 3.65, 1.24], ["Pt", 5.63, 7.88, 2.6], ["Pt", 0.94, 7.83, 8.07], ["Pt", 0.99, 7.24, 10.97], ["Pt", 7.28, 6.07, 9.59], ["Pt", 7.77, 0.16, 8.37], ["Pt", 7.96, 3.74, 6.1]]}, "run_times": ["melting and quenching, on the learned potential PET-MAD-XS, 3 runs (140 atoms): 1,272 to 1,314 s each on 4 vCPUs (AMD EPYC).", "relaxations with the learned potential PET-MAD, and not DFT, 4 runs (140 to 200 atoms): 26 to 42 s each on 4 vCPUs (AMD EPYC).", "PBEsol relaxation, in VASP, 6 runs (140 to 200 atoms): 177 to 1,595 s each on 32 vCPUs (AMD EPYC).", "r²SCAN single point with optical matrix elements, in VASP, 6 runs (140 to 200 atoms): 585 to 2,332 s each on 32 vCPUs (AMD EPYC, Intel Xeon).", "PBEsol single point with optical matrix elements, in VASP, 6 runs (140 to 200 atoms): 383 to 1,290 s each on 32 vCPUs (AMD EPYC, Intel Xeon).", "LDA single point with optical matrix elements, in VASP, 6 runs (140 to 200 atoms): 469 to 1,881 s each on 32 vCPUs (AMD EPYC, Intel Xeon)."]}